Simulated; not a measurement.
{"reaction": "[TeO(OH)₂(H₂O)₂] + C₂H₄O₂ ⇌ [Te(C₂H₃O₂)(OH)₃(H₂O)₂]", "what": "Exchange of hydroxide, oxide or water for C₂H₄O₂, to give Te(IV) with 1 × acetate, at a net charge of 0", "ligand": {"name": "acetate", "as_a_neutral_molecule": "C₂H₄O₂", "SMILES_without_its_movable_protons,_and_with_its_donors_numbered": "[O-:1]C(C)=[O:2]"}, "about": "An equilibrium in water at 25 °C and infinite dilution, of the sort that decides what wet etches, cleans and polishes dissolve and keep in solution. A complex here has one central atom, and is given in its lowest form found, with whatever number of bound waters that has. Ions and ligands are crossed to fill series, so many of these species would really precipitate, polymerise or react further, or form too slowly to be seen, and none of that is considered.", "series": ["Exchange of hydroxide, oxide or water for C₂H₄O₂, to give M(IV) with 1 × acetate, at a net charge of 0", "Exchange of hydroxide, oxide or water for L, with a charge of 0, to give Te(IV) with 1 × L, at a net charge of 0", "Exchange of hydroxide, oxide or water for C₂H₄O₂, to give Te(IV) with n × acetate, at a net charge of 0", "Exchange of hydroxide, oxide or water for C₂H₄O₂, to give Te(IV) with 1 × acetate, at a net charge of q"], "method": {"solvent": "There are two models of the water, both inside a continuum. The fuller one gives each solute 12 explicit outer waters, beyond any that are bound to its centre. The other has no outer waters. The continuum has no hydrogen bonds, and hydrates small or highly charged ions too weakly, so without outer waters a reaction that neutralises charge is often too favourable by many powers of ten.", "structures": "The learned potential OrbMol-v2, with a cheap continuum and corrections from DFT, searched the number of bound waters, the donors, the protons' places, the shape and the conformation. The lowest forms were then relaxed in B3LYP-D4 by PySCF, in C-PCM water with SMD's radii, with def2-SVP on H to F, def2-TZVP on heavier atoms (less the main groups' f functions), and diffuse functions on N, chalcogens and halogens. They were ranked by their free energy in ωB97M-V, the main method, less 8 kJ/mol for each bound water, which is our estimate of its gain from outer waters. The lowest was given outer waters, as were any close second and any likely form with one or two more bound waters, which may last only among outer ones. The lowest of those was then taken, by that method and the potential's vibrations, or by DFT's own where those were in doubt. It's used in every method. The model with no outer waters uses the form from which that cluster was begun, which needn't be its own lowest. Except under its clusters, a species is described below as it is with no outer waters.", "outer_waters": "The learned potential searched about 250 arrangements of the outer waters on that form, and B3LYP-D4 relaxed the whole of the likeliest cluster in which the solute keeps its protons and ligands. Its vibrations are from one-sided differences of DFT's forces, less the potential's estimate of their anharmonic error. A solute X has the chemical potential of X(H₂O)₁₂, less that of (H₂O)₁₂ at a twelfth of the liquid's concentration. One minimum so stands for the liquid's many arrangements. Bound waters may come off as it relaxes, which leaves more than 12 outer ones, and those further ones are subtracted at water's own chemical potential. The solute's conformation isn't searched again among the waters, so it may keep an inner hydrogen bond that they would really open. A free ligand, or an ion with only water's ligands, usually has the mean of two or three independent searches. Any CCSD(T) value with outer waters is ωB97M-V's, plus what CCSD(T) changes in the reaction without them, in which each proton is for this counted as H₃O⁺ less H₂O. There is none if a species has another form among the waters.", "free_energies": "All methods share the terms for nuclear motion: a rigid rotor with B3LYP-D4's unscaled harmonic vibrations, from differences of its forces, with Grimme's free-rotor entropy for modes under about 100 cm⁻¹. Small imaginary wavenumbers, which waters' nearly free turns often give, count as real. The terms include the spin's multiplicity and the symmetry number, which for a complex and its clusters is that of its donors on the nearest ideal polyhedron, halved if it's chiral and its ligand isn't. A linear complex has the whole molecule's, if that is larger. Other forms, conformers and orbital degeneracy aren't counted. Solutes are at 1 mol/L, and water is the pure liquid.", "energies": "Final energies are single points by PySCF, in the def2-TZVPD basis with density fitting, in SMD's continuum of water at 25 °C, with SMD18's radii for Br and I and at least 2 Å for each metal. Elements past Kr have def2's scalar-relativistic core potentials, and there is no other relativity, no spin–orbit coupling and no counterpoise correction. The second continuum is C-PCM, with 1.2 times the van der Waals radii (1.32 Å for H, and at least 2.4 Å for metals) and no surface tensions. The values in a vacuum are on the same structures. There most ions with two or more negative charges don't bind their last electrons, which only the basis holds in. CCSD(T) is a composite estimate of its basis limit in a vacuum, with ωB97M-V's solvation energy added: Hartree–Fock in quadruple zeta, MP2's correlation extrapolated from triple and quadruple zeta (both by PySCF), and Psi4's DLPNO-CCSD(T) less its local MP2 in triple zeta, with its normal cut-offs, but for a tight one on pairs and looser ones on triples. The bases are jun-cc-pV(n+d)Z for H, B to F and Al to Cl, cc-pwCVnZ for the d block, and aug-cc-pwCVnZ less its highest diffuse shell for the heavier p block, with core potentials from Cu on. The d block's outer cores and the heavier p block's d shells are correlated, and other cores are frozen. On 14 small reactions of ours, the local approximation was 0.014 eV (0.6% of their mean size) from canonical CCSD(T) on average, and at most 0.04 eV (3%), and bound every complex a little too weakly.", "water": "With outer waters, a water molecule's chemical potential is the step from (H₂O)₁₂ to (H₂O)₁₃, by the means of about 16 searches of each. Without them, it's that of one molecule in the continuum, at 55.34 mol/L.", "properties": "Charges, spins and Wiberg's bond orders are of ωB97M-V's orbitals in SMD, in intrinsic atomic orbitals that are built on the free atoms' Hartree–Fock orbitals. The frontier levels are that calculation's too, where the lowest empty one is often a diffuse state, and the dipole is about the centre of mass.", "tests": "Of 464 species that were searched again with twice the starts, 13 came out over 14 kJ/mol lower with outer waters, which is 2.5 powers of ten in a constant, and 13 as much higher. The largest fall was 25 kJ/mol. Of 925 searches of outer waters on ions that had several, 1 ended over 25 kJ/mol above their middle one, or the lower of two. Such a stray is left out, but wouldn't be noticed in a complex with a ligand, which nearly always has only one. In 189 reactions with no outer waters, ωB97M-V/def2-QZVPPD was 2.9 kJ/mol from the main method on average (4.2% of their free energies' mean size). In 189 reactions with no outer waters, ωB97M-V by Psi4 was 0.9 kJ/mol from the main method on average (1.3% of their free energies' mean size).", "runs": "The runs below include those on rival forms, whose warnings needn't apply to the forms that are used."}, "results": [{"model": "with 12 outer waters", "equation": "[TeO(OH)₂(H₂O)₂] + C₂H₄O₂ ⇌ [Te(C₂H₃O₂)(OH)₃(H₂O)₂]", "known_error": "We found too few measured constants of this sort to check it. As a rough guide, this is the check of our binding constants. Against 553 binding constants that were measured, or follow from measured constants, ωB97M-V's values with 12 outer waters were 2.5 powers of ten off on average (50% of their mean size), with a mean error of +1.8.", "scatter": "Independent searches of one solute's outer waters scatter by about 6 kJ/mol, which here is a standard deviation of about 1.4 in the value.", "log₁₀ K of exchange": {"ωB97M-V": 2.9, "PBE0-D3(BJ)": 1.2, "r²SCAN-D4": 2.0}, "agreement": "The 3 methods agree in sign, and span 1.7, or 59% of ωB97M-V's value. They share the structures and the model of the water, whose errors aren't in that spread."}, {"model": "with no outer waters", "equation": "[TeO(OH)₂(H₂O)] + C₂H₄O₂ ⇌ [Te(C₂H₃O₂)(OH)₃(H₂O)]", "known_error": "We found too few measured constants of this sort to check it. As a rough guide, this is the check of our binding constants. Against 553 binding constants that were measured, or follow from measured constants, ωB97M-V's values with no outer waters were 9.3 powers of ten off on average (185% of their mean size), with a mean error of +9.3.", "log₁₀ K of exchange": {"ωB97M-V": 0.8, "PBE0-D3(BJ)": 1.6, "r²SCAN-D4": 2.2, "LC-ωPBE-D3(BJ)": 0.7, "CCSD(T)": -0.8}, "agreement": "The 5 methods differ in sign, and span 3.0. They share the structures and the model of the water, whose errors aren't in that spread.", "in_another_continuum": {"ωB97M-V in C-PCM": 2.5}}], "free_energy's_parts_kJ_per_mol": {"ωB97M-V energy in a vacuum": -74.6, "ωB97M-V SMD solvation": 20.9, "B3LYP-D4 nuclear motion, with spin and symmetry": 48.9, "total with no outer waters": -4.8, "ωB97M-V change to the model with outer waters": -11.6, "total with 12 outer waters": -16.4}, "species": [{"species": "[TeO(OH)₂(H₂O)]", "spin": "singlet", "coordination_number": 4, "shape": "seesaw", "opposite_each_other": ["H₂O and OH"], "bonds_to_the_centre": [{"donor": "O", "B3LYP-D4_lengths_Å": [1.839], "ωB97M-V_bond_orders": [1.16]}, {"donor": "OH", "B3LYP-D4_lengths_Å": [1.991, 2.003], "ωB97M-V_bond_orders": [0.7, 0.67]}, {"donor": "H₂O", "B3LYP-D4_lengths_Å": [2.674], "ωB97M-V_bond_orders": [0.1]}], "ωB97M-V_charges_e": {"Te": 2.05, "OH, on average": -0.5, "O": -1.12, "H₂O": 0.07}, "most_positive_proton": {"on": "O", "ωB97M-V_charge_e": 0.423, "B3LYP-D4_bond_length_Å": 0.972}, "ωB97M-V_levels_eV": {"highest filled": -10.32, "lowest empty": 0.553}, "ωB97M-V_dipole_D": 5.35, "ωB97M-V_SMD_solvation_energy_kJ_per_mol": -122.1, "CCSD_T1_diagnostic": 0.0185, "B3LYP-D4_zero_point_energy_kJ_per_mol": 134.7, "symmetry_number": 0.5, "searched": {"relaxations by the learned potential": 264, "constitutions ranked by DFT": 13, "forms that DFT began to relax": 9}, "other_forms": [{"form": "[TeO(OH)₂]", "spin": "singlet", "shape": "trigonal pyramidal", "donors": {"OH": 2, "O": 1}, "free_energy_above_it_with_no_outer_waters_kJ_per_mol": {"ωB97M-V": -7.1, "PBE0-D3(BJ)": -7.2, "r²SCAN-D4": -5.8, "LC-ωPBE-D3(BJ)": -8.9}}, {"form": "[Te(OH)₄]", "spin": "singlet", "shape": "seesaw", "donors": {"OH": 4}, "free_energy_above_it_with_no_outer_waters_kJ_per_mol": {"ωB97M-V": 0.7, "PBE0-D3(BJ)": 0.6, "r²SCAN-D4": -2.0, "LC-ωPBE-D3(BJ)": 0.2}}], "forms_compared_with_outer_waters": {"about": "Each is from its own search, and as DFT left it. Their free energies are by ωB97M-V and the learned potential's vibrations, and are unsure by about 10 kJ/mol. ", "forms": [{"form": "[TeO(OH)₂(H₂O)₂]", "spin": "singlet", "shape": "square pyramidal", "free_energy_kJ_per_mol": 0}, {"form": "[Te(OH)₄(H₂O)]", "spin": "singlet", "shape": "square pyramidal", "donors": {"OH": 4, "H₂O": 1}, "free_energy_kJ_per_mol": 9}]}, "its_clusters_with_outer_waters": [{"its_form_in_this_cluster": {"form": "[TeO(OH)₂(H₂O)₂]", "spin": "singlet", "shape": "square pyramidal", "donors": {"OH": 2, "O": 1, "H₂O": 2}}, "hydrogen_bonds_given_to_the_outer_waters": 6, "hydrogen_bonds_taken_from_them": 5, "ωB97M-V_charge_on_them_e": -0.01, "B3LYP-D4_bonds_to_the_centre_Å": {"O": [1.881], "OH": [1.969, 2.017], "H₂O": [2.571, 2.774]}, "ωB97M-V_chemical_potential_less_that_with_no_outer_waters_kJ_per_mol": 10.4}, {"hydrogen_bonds_given_to_the_outer_waters": 4, "hydrogen_bonds_taken_from_them": 4, "ωB97M-V_charge_on_them_e": 0.01, "B3LYP-D4_bonds_to_the_centre_Å": {"O": [1.868], "OH": [1.957, 2.001], "H₂O": [2.515]}, "ωB97M-V_chemical_potential_less_that_with_no_outer_waters_kJ_per_mol": -7.3}]}, {"species": "C₂H₄O₂", "spin": "singlet", "the_ligands'_movable_protons_are_on": {"carboxyl O": 1}, "most_positive_proton": {"on": "O", "ωB97M-V_charge_e": 0.427, "B3LYP-D4_bond_length_Å": 0.976}, "ωB97M-V_most_negative_donor's_charge_e": -0.61, "ωB97M-V_levels_eV": {"highest filled": -10.77, "lowest empty": 0.988}, "ωB97M-V_dipole_D": 2.73, "ωB97M-V_SMD_solvation_energy_kJ_per_mol": -27.4, "CCSD_T1_diagnostic": 0.0145, "B3LYP-D4_zero_point_energy_kJ_per_mol": 159.4, "symmetry_number": 1, "searched": {"relaxations by the learned potential": 132, "constitutions ranked by DFT": 1, "forms that DFT began to relax": 3}, "its_clusters_with_outer_waters": [{"hydrogen_bonds_given_to_the_outer_waters": 1, "hydrogen_bonds_taken_from_them": 2, "ωB97M-V_charge_on_them_e": 0.03, "ωB97M-V_chemical_potential_less_that_with_no_outer_waters_kJ_per_mol": 9.3}, {"hydrogen_bonds_given_to_the_outer_waters": 1, "hydrogen_bonds_taken_from_them": 3, "ωB97M-V_charge_on_them_e": -0.03, "ωB97M-V_chemical_potential_less_that_with_no_outer_waters_kJ_per_mol": 13.1}, {"hydrogen_bonds_given_to_the_outer_waters": 1, "hydrogen_bonds_taken_from_them": 2, "ωB97M-V_charge_on_them_e": 0.03, "ωB97M-V_chemical_potential_less_that_with_no_outer_waters_kJ_per_mol": 9.5}]}, {"species": "[Te(C₂H₃O₂)(OH)₃(H₂O)]", "spin": "singlet", "coordination_number": 5, "shape": "distorted square pyramidal", "opposite_each_other": ["H₂O and OH", "OH and carboxyl O of C₂H₃O₂"], "bonds_to_the_centre": [{"donor": "carboxyl O of C₂H₃O₂", "B3LYP-D4_lengths_Å": [2.366], "ωB97M-V_bond_orders": [0.26]}, {"donor": "OH", "B3LYP-D4_lengths_Å": [1.943, 1.975, 1.995], "ωB97M-V_bond_orders": [0.8, 0.73, 0.69]}, {"donor": "H₂O", "B3LYP-D4_lengths_Å": [2.682], "ωB97M-V_bond_orders": [0.1]}], "ωB97M-V_charges_e": {"Te": 2.1, "C₂H₃O₂": -0.68, "OH, on average": -0.5, "H₂O": 0.07}, "most_positive_proton": {"on": "O", "ωB97M-V_charge_e": 0.423, "B3LYP-D4_bond_length_Å": 0.971}, "ωB97M-V_levels_eV": {"highest filled": -10.135, "lowest empty": 0.553}, "ωB97M-V_dipole_D": 8.71, "ωB97M-V_SMD_solvation_energy_kJ_per_mol": -128.7, "CCSD_T1_diagnostic": 0.016, "B3LYP-D4_zero_point_energy_kJ_per_mol": 298.4, "symmetry_number": 0.5, "searched": {"relaxations by the learned potential": 176, "constitutions ranked by DFT": 23, "forms that DFT began to relax": 9}, "other_forms": [{"form": "[Te(C₂H₃O₂)(OH)₃]", "spin": "singlet", "shape": "seesaw", "donors": {"carboxyl O of C₂H₃O₂": 1, "OH": 3}, "free_energy_above_it_with_no_outer_waters_kJ_per_mol": {"ωB97M-V": -6.2, "PBE0-D3(BJ)": -5.6, "r²SCAN-D4": -3.4, "LC-ωPBE-D3(BJ)": -8.9}}, {"form": "[TeO(C₂H₄O₂)(OH)₂]", "spin": "singlet", "shape": "seesaw", "donors": {"carboxyl O of C₂H₄O₂": 1, "OH": 2, "O": 1}, "the_ligands'_movable_protons_are_on": {"carboxyl O": 1}, "free_energy_above_it_with_no_outer_waters_kJ_per_mol": {"ωB97M-V": -2.6, "PBE0-D3(BJ)": -3.1, "r²SCAN-D4": -1.4, "LC-ωPBE-D3(BJ)": -5.6}}], "B3LYP-D4_harmonic_wavenumbers_cm⁻¹": "20 44 56 83 99 111 138 140 158 169 179 196 249 281 301 318 325 400 490 542 571 612 623 668 848 941 961 991 1017 1046 1319 1339 1404 1418 1425 1558 1570 2875 3045 3128 3164 3735 3748 3751 3830", "B3LYP-D4_atoms_Å": "Te 0.000 0.000 0.000; O 2.035 -1.066 0.569; C 2.664 -1.972 -0.093; C 3.954 -2.467 0.513; O 2.249 -2.441 -1.180; H 3.736 -2.942 1.483; H 4.623 -1.615 0.708; H 4.450 -3.190 -0.146; O -0.727 -1.303 1.294; O -0.006 -1.194 -1.533; O -1.936 0.352 -0.331; O 0.331 1.758 -1.997; H 0.012 -1.789 1.703; H 0.852 -1.734 -1.511; H -2.036 1.158 -0.868; H -0.003 2.639 -1.760; H -0.185 1.498 -2.778", "forms_compared_with_outer_waters": {"about": "Each is from its own search, and as DFT left it. Their free energies are by ωB97M-V and the learned potential's vibrations, and are unsure by about 10 kJ/mol. ", "forms": [{"form": "[Te(C₂H₃O₂)(OH)₃(H₂O)₂]", "spin": "singlet", "shape": "octahedral", "donors": {"carboxyl O of C₂H₃O₂": 1, "OH": 3, "H₂O": 2}, "free_energy_kJ_per_mol": 0}, {"form": "[Te(C₂H₃O₂)(OH)₃(H₂O)]", "spin": "singlet", "shape": "square pyramidal", "donors": {"carboxyl O of C₂H₃O₂": 1, "OH": 3, "H₂O": 1}, "free_energy_kJ_per_mol": 18}]}, "its_clusters_with_outer_waters": [{"its_form_in_this_cluster": {"form": "[Te(C₂H₃O₂)(OH)₃(H₂O)₂]", "spin": "singlet", "shape": "octahedral", "donors": {"carboxyl O of C₂H₃O₂": 1, "OH": 3, "H₂O": 2}}, "hydrogen_bonds_given_to_the_outer_waters": 6, "hydrogen_bonds_taken_from_them": 7, "ωB97M-V_charge_on_them_e": 0.05, "B3LYP-D4_bonds_to_the_centre_Å": {"carboxyl O of C₂H₃O₂": [2.607], "OH": [1.964, 1.969, 1.973], "H₂O": [2.614, 2.808]}, "ωB97M-V_chemical_potential_less_that_with_no_outer_waters_kJ_per_mol": 0.6}], "the_first_cluster's_B3LYP-D4_atoms_Å": "Te 0.000 0.000 0.000; O 2.515 -0.676 0.131; C 3.268 -0.936 -0.862; C 4.758 -0.986 -0.639; O 2.806 -1.117 -2.028; H 4.994 -1.241 0.403; H 5.162 0.019 -0.848; H 5.236 -1.693 -1.330; O -0.440 -1.706 0.888; O 0.174 -0.908 -1.738; O -1.910 0.177 -0.418; O 0.393 2.144 -1.443; H 0.296 -1.930 1.521; H 1.152 -1.045 -1.925; H -2.190 1.150 -0.422; H 0.907 2.672 -0.782; H 1.033 1.900 -2.153; O -0.879 1.024 2.463; H -0.961 1.980 2.228; H -1.787 0.654 2.480; O 1.651 3.408 0.613; H 2.168 2.717 1.106; H 2.251 4.177 0.474; O 1.308 0.322 3.849; H 1.268 0.506 4.799; H 0.432 0.592 3.470; O -2.730 2.694 -0.292; H -2.080 3.101 0.326; H -3.547 2.579 0.247; O 2.987 1.417 1.904; H 2.455 1.113 2.672; H 2.936 0.664 1.274; O -0.493 0.242 -4.142; H -0.609 -0.472 -4.786; H -0.395 -0.210 -3.271; O -4.937 2.064 1.285; H -5.042 2.632 2.064; H -4.486 1.253 1.618; O -0.858 3.597 1.548; H -0.994 4.373 2.112; H 0.087 3.635 1.239; O 1.778 -2.042 2.471; H 2.285 -1.664 1.723; H 1.653 -1.278 3.078; O -3.371 -0.117 1.910; H -2.928 -0.236 1.038; H -3.654 -1.000 2.191; O 2.036 1.266 -3.518; H 2.423 0.494 -3.062; H 1.223 0.905 -3.938; O 3.320 5.571 0.172; H 2.959 6.404 0.516; H 3.438 5.732 -0.778; O 4.369 -1.565 -4.248; H 3.834 -1.405 -3.434; H 4.006 -0.947 -4.899"}], "run_times": ["a search by a learned potential (OrbMol-v2, with a cheap continuum), with single points by B3LYP-D4 in C-PCM water in PySCF, 3 runs (3 to 9 atoms): 18 to 69 s each on 8 vCPUs (AMD EPYC).", "relaxation of the likeliest forms by B3LYP-D4 in C-PCM water, in PySCF, 3 runs (3 to 9 atoms): 17 to 169 s each on 4 vCPUs (AMD EPYC).", "a search by a learned potential (OrbMol-v2, with a cheap continuum), with single points and forces by B3LYP-D4 in C-PCM water in PySCF, 2 runs (15 to 20 atoms): 147 to 651 s each on 8 vCPUs (AMD EPYC).", "relaxation of the likeliest forms by B3LYP-D4 in C-PCM water, in PySCF, 2 runs (15 to 20 atoms): 243 to 571 s each on 8 vCPUs (AMD EPYC).", "vibrations by B3LYP-D4 in C-PCM water, in PySCF, 5 runs (3 to 9 atoms): 5 to 200 s each on 4 vCPUs (AMD EPYC, Intel Xeon).", "def2-TZVPD single points in PySCF, in four functionals in SMD water, and in ωB97M-V also in C-PCM and a vacuum, 14 runs (3 to 17 atoms): 11 to 420 s each on 4 vCPUs (AMD EPYC, Intel Xeon).", "a search for forms with more bound waters by a learned potential (OrbMol-v2, with a cheap continuum), with single points by B3LYP-D4 in C-PCM water in PySCF, 2 runs (15 to 20 atoms): 56 to 74 s each on 8 vCPUs (AMD EPYC).", "a search of outer waters by a learned potential (OrbMol-v2, with a cheap continuum), 12 runs (44 to 56 atoms): 521 to 1,408 s each on 32 vCPUs (AMD EPYC, Intel Xeon).", "relaxation with outer waters by B3LYP-D4 in C-PCM water, in PySCF, 12 runs (44 to 56 atoms): 288 to 1,457 s each on 16 vCPUs (AMD EPYC, Intel Xeon).", "def2-TZVPD single points in PySCF, in three functionals in SMD water, 8 runs (45 to 53 atoms): 617 to 1,514 s each on 16 vCPUs (AMD EPYC, Intel Xeon).", "vibrations with outer waters by B3LYP-D4 in C-PCM water, in PySCF, 9 runs (44 to 56 atoms): 1,165 to 4,604 s each on 32 vCPUs (AMD EPYC, Intel Xeon).", "def2-TZVPD single points in PySCF, in three functionals in SMD water, 3 runs (44 atoms): 1,020 to 1,484 s each on 8 vCPUs (AMD EPYC, Intel Xeon).", "vibrations by B3LYP-D4 in C-PCM water, in PySCF, 3 runs (14 to 17 atoms): 132 to 297 s each on 16 vCPUs (AMD EPYC, Intel Xeon).", "def2-TZVPD single points in PySCF, in three functionals in SMD water (56 atoms): 849 s on 32 vCPUs (AMD EPYC)."]}